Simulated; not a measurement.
{"formula": "Ti2P", "space_group": "I4/mmm", "property": "Bader charges", "method": {"name": "r²SCAN, with Bader's analysis of the density", "program": "our DFT code", "known_error": "In our tests on over 100 crystals, our DFT code's and VASP's mean charges of an element differed by 0.01 e in the median, and by about 0.3 e at most, in perchlorates, where our DFT code's match a calculation with all the electrons."}, "notes": ["Sites are numbered by element in the order of the structure's list, and are given only where an element's atoms differ by 0.05 e or more.", "A Bader charge is not an oxidation state: in a salt it's usually smaller, and in an alloy it also counts how the atoms share the space.", "Our own script averages the atoms' charges, and gives any maximum of the density on a bond between two like atoms of a non-metal or metalloid to those atoms.", "Electrons between the atoms, as in an electride, count as an atom's unless the density has a maximum there."], "caution": "The crystal's structure or ground state is in some doubt; see the notes after the results.", "structure": {"cell": {"a": 3.576, "c": 13.768}, "sites": [["Ti", "4c", 0, 0.5, 0], ["Ti", "4e", 0, 0, 0.1797], ["P", "4e", 0, 0, 0.3634]], "relaxed_in": "r²SCAN", "starting_structure": "a calculated one from the Open Quantum Materials Database"}, "values": {"mean_charges_e": {"Ti": 1.01, "P": -2.02}, "charges_of_unlike_sites_e": {"Ti1": 0.74, "Ti2": 1.28}, "mean_basin_volumes_Å3": {"Ti": 11.2, "P": 21.6}}, "ground_state": {"method": "r²SCAN", "program": "our DFT code", "energy_above_hull_meV_per_atom": 30, "magnetic_order": "none"}, "notes_on_the_results": {"notes": ["The remaining notes are on the crystal's structure and ground state.", "The crystal lies 30 meV per atom above another structure of this formula, one from OQMD in space group Pnma.", "Another structure of this formula, one from the Materials Project in space group P-62m, lies 17 meV per atom below the crystal."]}, "run_times": {"this_property": ["Our DFT code, r²SCAN single point with Bader charges (6 atoms, 1,125 k-points): 23 s on 4 vCPUs (Intel Xeon)."]}}